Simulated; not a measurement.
{"formula": "BaMgSnS4", "space_group": "Fdd2", "property": "electric field gradients and quadrupole couplings", "method": {"name": "r²SCAN+rVV10", "program": "dft", "known_error": "In our tests on 74 crystals, 83 quadrupole couplings of various elements lay typically 10% from the measured ones, and within 25% four times in five, though small ones can be far off."}, "notes": ["The gradients are for atoms at rest. Vzz is the tensor's principal value of largest size. A coupling is the size of eQVzz/h, for the isotope's tabulated quadrupole moment Q (Stone, IAEA, INDC(NDS)-0833, 2021). A site's number counts its element's sites in the structure's order.", "Spin–orbit coupling is left out, which can move the gradients at and beside Sn. In our tests it moved some heavy elements' by next to nothing, and Bi's in Bi₂Se₃ by over half.", "The remaining notes are on the crystal's structure and ground state.", "The gap in r²SCAN+rVV10 is typically 20 to 30% too narrow, by our tests."], "structure": {"cell": {"a": 21.543, "b": 21.854, "c": 12.987}, "sites": [["Ba", "8a", 0, 0, 0], ["Ba", "8a", 0, 0, 0.4971], ["Ba", "16b", 0.0012, 0.2477, 0.9984], ["Mg", "16b", 0.0739, 0.3747, 0.2841], ["Mg", "16b", 0.1113, 0.376, 0.7514], ["Sn", "16b", 0.0698, 0.125, 0.2091], ["Sn", "16b", 0.1132, 0.1247, 0.7482], ["S", "16b", 0.0296, 0.1237, 0.8676], ["S", "16b", 0.0301, 0.3757, 0.6248], ["S", "16b", 0.0457, 0.1264, 0.3876], ["S", "16b", 0.0448, 0.3744, 0.1049], ["S", "16b", 0.1234, 0.0406, 0.1301], ["S", "16b", 0.1232, 0.0417, 0.6271], ["S", "16b", 0.1236, 0.2088, 0.1283], ["S", "16b", 0.1223, 0.209, 0.6297]], "relaxed_in": "r²SCAN+rVV10", "starting_structure": "a guess, made by putting other elements into another crystal's structure, and relaxing or resizing it with learned potentials"}, "values": {"sites": {"Ba1": {"Vzz_1e21_V_per_m2": 6.11, "asymmetry": 0.25, "isotope": "137Ba", "quadrupole_coupling_size_MHz": 34.9, "highest_NQR_line_MHz": 17.6}, "Ba2": {"Vzz_1e21_V_per_m2": 6.86, "asymmetry": 0.3, "isotope": "137Ba", "quadrupole_coupling_size_MHz": 39.1, "highest_NQR_line_MHz": 19.9}, "Ba3": {"Vzz_1e21_V_per_m2": 6.49, "asymmetry": 0.25, "isotope": "137Ba", "quadrupole_coupling_size_MHz": 37.0, "highest_NQR_line_MHz": 18.7}, "Mg1": {"Vzz_1e21_V_per_m2": -1.36, "asymmetry": 0.16, "Vzz_axis": "towards a neighbouring S", "isotope": "25Mg", "quadrupole_coupling_size_MHz": 6.56, "highest_NQR_line_MHz": 1.96}, "Mg2": {"Vzz_1e21_V_per_m2": -1.29, "asymmetry": 0.08, "Vzz_axis": "at 18° to its shortest bond (to S)", "isotope": "25Mg", "quadrupole_coupling_size_MHz": 6.22, "highest_NQR_line_MHz": 1.86}, "Sn1": {"Vzz_1e21_V_per_m2": -5.98, "asymmetry": 0.3}, "Sn2": {"Vzz_1e21_V_per_m2": -5.2, "asymmetry": 0.28}, "S1": {"Vzz_1e21_V_per_m2": 13.8, "asymmetry": 0.11, "isotope": "33S", "quadrupole_coupling_size_MHz": 23.2, "highest_NQR_line_MHz": 11.6}, "S2": {"Vzz_1e21_V_per_m2": 11.8, "asymmetry": 0.17, "isotope": "33S", "quadrupole_coupling_size_MHz": 19.7, "highest_NQR_line_MHz": 9.91}, "S3": {"Vzz_1e21_V_per_m2": 14.9, "asymmetry": 0.09, "isotope": "33S", "quadrupole_coupling_size_MHz": 24.9, "highest_NQR_line_MHz": 12.5}, "S4": {"Vzz_1e21_V_per_m2": 12.4, "asymmetry": 0.2, "isotope": "33S", "quadrupole_coupling_size_MHz": 20.9, "highest_NQR_line_MHz": 10.5}, "S5": {"Vzz_1e21_V_per_m2": 13.0, "asymmetry": 0.21, "isotope": "33S", "quadrupole_coupling_size_MHz": 21.8, "highest_NQR_line_MHz": 11.0}, "S6": {"Vzz_1e21_V_per_m2": 13.1, "asymmetry": 0.13, "isotope": "33S", "quadrupole_coupling_size_MHz": 22.0, "highest_NQR_line_MHz": 11.1}, "S7": {"Vzz_1e21_V_per_m2": 13.0, "asymmetry": 0.18, "isotope": "33S", "quadrupole_coupling_size_MHz": 21.9, "highest_NQR_line_MHz": 11.0}, "S8": {"Vzz_1e21_V_per_m2": 13.1, "asymmetry": 0.14, "isotope": "33S", "quadrupole_coupling_size_MHz": 21.9, "highest_NQR_line_MHz": 11.0}}}, "ground_state": {"method": "r²SCAN+rVV10", "program": "dft", "energy_above_hull_meV_per_atom": 15, "magnetic_order": "none"}, "run_times": {"this_property": ["r²SCAN+rVV10 single point with electric field gradients (56 atoms, 3×3×3 k-mesh): 42 s on 16 vCPUs (AMD EPYC)."]}}